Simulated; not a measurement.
{"formula": "MgCr3(SO4)6", "space_group": "P1", "property": "Bader charges", "method": {"name": "r²SCAN+U (U = 1 eV on Cr), with Bader's analysis of the density", "program": "our DFT code", "known_error": "In our tests on over 100 crystals, our DFT code's and VASP's mean charges of an element differed by 0.01 e in the median, and by about 0.3 e at most, in perchlorates, where our DFT code's match a calculation with all the electrons."}, "notes": ["Sites are numbered by element in the order of the structure's list, and are given only where an element's atoms differ by 0.05 e or more.", "A Bader charge is not an oxidation state: in a salt it's usually smaller, and in an alloy it also counts how the atoms share the space.", "Our own script averages the atoms' charges, and gives any maximum of the density on a bond between two like atoms of a non-metal or metalloid to those atoms.", "The remaining notes are on the crystal's structure and ground state.", "In our tests on oxides, the gap in r²SCAN with a U missed measured ones by 0.5 eV on average, and was about as often too wide as too narrow.", "r²SCAN+U can choose the wrong magnetic order, or give one to a crystal that really has none."], "values": {"mean_charges_e": {"Mg": 1.79, "Cr": 2.07, "S": 4.11, "O": -1.36}, "charges_of_unlike_sites_e": {"Cr1": 2.04, "Cr2": 2.13, "Cr3": 2.03, "S1": 4.16, "S2": 4.1, "S3": 4.09, "S4": 4.16, "S5": 4.08, "S6": 4.07, "O1": -1.35, "O2": -1.39, "O3": -1.46, "O4": -1.41, "O5": -1.31, "O6": -1.35, "O7": -1.4, "O8": -1.37, "O9": -1.35, "O10": -1.36, "O11": -1.22, "O12": -1.36, "O13": -1.39, "O14": -1.35, "O15": -1.36, "O16": -1.26, "O17": -1.37, "O18": -1.46, "O19": -1.36, "O20": -1.32, "O21": -1.34, "O22": -1.39, "O23": -1.36, "O24": -1.36}, "mean_basin_volumes_Å3": {"Mg": 5.3, "Cr": 7.5, "S": 3.5, "O": 15.4}}, "structure": {"cell": {"a": 8.202, "b": 8.115, "c": 8.774, "alpha": 62.92, "beta": 63.82, "gamma": 60.91}, "sites": [["Mg", "1a", -0.0065, 0.0139, 0.0083], ["Cr", "1a", 0.1741, 0.5161, 0.2997], ["Cr", "1a", 0.4709, 0.7994, 0.4243], ["Cr", "1a", 0.6811, 0.0129, 0.8088], ["S", "1a", 0.0762, 0.111, 0.6021], ["S", "1a", 0.3019, 0.8934, 0.1155], ["S", "1a", 0.3674, 0.409, 0.6139], ["S", "1a", 0.5474, 0.1992, 0.1173], ["S", "1a", 0.7847, 0.7023, 0.5996], ["S", "1a", 0.861, 0.6444, 0.1051], ["O", "1a", 0.0559, 0.5446, 0.1347], ["O", "1a", 0.116, 0.2732, 0.4422], ["O", "1a", 0.0998, 0.1172, 0.755], ["O", "1a", 0.1555, 0.0911, 0.0814], ["O", "1a", 0.1931, 0.462, 0.7506], ["O", "1a", 0.2109, 0.9171, 0.5709], ["O", "1a", 0.2162, 0.7675, 0.1082], ["O", "1a", 0.3257, 0.8026, 0.2957], ["O", "1a", 0.3383, 0.4363, 0.4476], ["O", "1a", 0.4225, 0.396, 0.1363], ["O", "1a", 0.486, 0.5361, 0.5586], ["O", "1a", 0.4478, 0.059, 0.2552], ["O", "1a", 0.4909, 0.8776, 0.9802], ["O", "1a", 0.5008, 0.2004, 0.6633], ["O", "1a", 0.5677, 0.2065, 0.9383], ["O", "1a", 0.5918, 0.8206, 0.5518], ["O", "1a", 0.7224, 0.6904, 0.273], ["O", "1a", 0.7356, 0.14, 0.1413], ["O", "1a", 0.8001, 0.826, 0.6705], ["O", "1a", 0.7861, 0.5102, 0.7194], ["O", "1a", 0.8175, 0.5364, 0.0485], ["O", "1a", 0.8645, 0.8474, 0.9647], ["O", "1a", 0.8755, 0.1328, 0.6337], ["O", "1a", 0.945, 0.6967, 0.4282]], "relaxed_in": "r²SCAN+U (U = 1 eV on Cr)", "starting_structure": "a calculated one from the Materials Project"}, "ground_state": {"method": "r²SCAN+U", "program": "our DFT code", "energy_above_hull_meV_per_atom": 75, "magnetic_order": "ferromagnetic"}, "notes_on_the_results": {"notes": ["The basins leave out 4% of the cell, where the density is under 0.001 electrons per bohr³.", "The remaining notes are on the crystal's structure and ground state.", "Another structure of this formula, one from the Materials Project in space group R3, lies 62 meV per atom below the crystal."]}, "run_times": {"this_property": ["Our DFT code, r²SCAN+U single point with Bader charges (34 atoms, 144 k-points, spin-polarised): 3.8 min on 16 vCPUs (Intel Xeon)."]}}